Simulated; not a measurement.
{"formula": "Th3Si2", "space_group": "P4/mbm", "property": "relaxed structure and ground state", "method": {"name": "r²SCAN+D4", "program": "dft", "in_general": "The crystal is relaxed with density functional theory in a plane-wave PAW code, using r²SCAN+D4, with spin. That is r²SCAN, a meta-GGA functional, with the D4 correction for dispersion forces. DFT starts from a learned potential's guess (PET-MAD or PET-OMat) where that lies near the starting structure, and from the starting structure too where the guess goes far. A few collinear magnetic orders are tried wherever a moment survives, and the relaxation keeps the starting symmetry unless such an order lowers it. All this is at 0 K, for perfectly ordered crystals, without zero-point energy, spin–orbit coupling or a Hubbard U. D4 adds an attraction between pairs of atoms, whose strength goes by their elements, their numbers of neighbours and their estimated charges, and a term for triples. For many elements the pairs' strength can change abruptly with the number of neighbours, which put steps of up to 40 meV per atom in the energies of their measured crystals as we scaled the cells. Such steps turned up with Be, Na, Mg, K, Ca, Cr, Mn, Fe, Co, Ni, Rb, Sr, Tc, Ru, Pd, In, Sn, Cs, Ba, Eu, Re, Os, Tl and Pb, though seldom with some of them. Smaller ones, of up to about 7 meV per atom, also turned up with some of the other elements, most often Mo and W."}, "notes": ["Thorium has no stable isotope, so this crystal is radioactive."], "structure": {"cell": {"a": 7.831, "c": 4.152}, "sites": [["Th", "2a", 0, 0, 0], ["Th", "4h", 0.1809, 0.6809, 0.5], ["Si", "4g", 0.3877, 0.8877, 0]], "relaxed_in": "r²SCAN+D4", "starting_structure": "a calculated one from the Materials Project", "before_relaxation": {"space_group": "P4/mbm", "cell": {"a": 7.867, "c": 4.156}, "sites": [["Th", "2a", 0, 0, 0], ["Th", "4h", 0.1811, 0.6811, 0.5], ["Si", "4g", 0.3875, 0.8875, 0]]}}, "values": {"volume_Å3_per_atom": 25.46, "density_g_per_cm3": 9.81, "formation_energy_eV_per_atom": -0.694, "band_gap_eV": 0.0, "magnetic_order": "none"}, "notes_on_the_results": {"notes": ["Relaxed Th₃Si₂: space group P4/mbm, 10 atoms in the primitive cell, 25.46 Å³ per atom, 9.81 g/cm³", "Neighbours: Th1 has 4 Si at 3.16 Å and 8 Th at 3.54 Å. Th2 has 6 Si (2 at 3.09 and 4 at 3.14 Å) and 11 Th (4 at 3.54 and 7 at 4.01 to 4.15 Å). Si has 1 Si at 2.49 Å and 8 Th (2 at 3.09, 4 at 3.14 and 2 at 3.16 Å).", "Formation energy: −0.694 eV per atom, from fcc Th (space group Fm-3m) and Si (space group Fd-3m).", "Magnetism: no moments. No lower state came from starting with parallel or opposed spins.", "Band gap (r²SCAN+D4): none, so it is a metal. The density of states at the Fermi level, averaged over about 0.1 eV, is 0.80 per eV per atom."]}, "run_times": {"this_calculation": ["The learned potential PET-MAD, first guess at the structure, which DFT may not use (10 atoms): 13 s on 4 vCPUs (AMD EPYC).", "r²SCAN+D4 single point, 8 runs (10 atoms): from 7 s (160 k-points, light settings) to 19 s (160 k-points, spin-polarised, light settings) on 4 vCPUs (AMD EPYC), summing to 92 s.", "r²SCAN+D4 single point, 3 runs (20 atoms, spin-polarised, light settings): from 19 s to 78 s (both of those: 96 k-points) on 16 vCPUs, summing to 2.0 min.", "r²SCAN+D4 relaxation (10 atoms, 160 k-points, 5 steps): 7 s on 16 vCPUs (AMD EPYC).", "r²SCAN+D4 single point with band energies (10 atoms, 180 k-points, bands at 108 k-points): 12 s on 16 vCPUs (Intel Xeon).", "Together these used 44 vCPU-minutes."]}}